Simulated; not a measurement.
{"reaction": "Ti(iPr)Cl3 → TiHCl3 + propene", "what": "β-Hydride elimination from iPr in trichloro(isopropyl)titanium, in the gas", "ligands": {"iPr": "isopropyl"}, "about": "Each species is calculated as one uncharged molecule in vacuum, in its lowest form found, whatever its form in a real solid, liquid or vapour. Molecules are chosen to fill series, and some have never been made.", "series": ["β-Hydride elimination from iPr in M(iPr)Cl3, in the gas", "β-Hydride elimination from X in TiCl3X, in the gas", "β-Hydride elimination from iPr in Ti(iPr)Z3, in the gas"], "method": {"program": "The DFT code, in Gaussian basis sets, with all electrons and scalar relativity (X2C).", "structures": "Shapes, conformers and spins were searched with the learned potential OrbMol-v2. The lowest few of each spin were then relaxed in PBE0-D3(BJ), which also gave the harmonic vibrations. That used x2c-TZVPPall on C and H, and the energies' basis on other atoms.", "energies": "Single points on those structures, each with a search for lower electronic states, in x2c-TZVPPall (quadruple zeta from K on) with added diffuse functions, and with no counterpoise correction. Open shells are unrestricted, and so is a singlet where that lowers it. Each species has the spin that is lowest in ωB97M-V, which is the main method. ωB97M(2) is a double hybrid.", "CCSD(T)": "On restricted Hartree–Fock orbitals, in x2c-TZVPPall, plus MP2's change on going to x2c-QZVPPall with added diffuse functions. Hf to Hg instead have cc-pwCVTZ-PP and cc-pwCVQZ-PP, with core potentials. The valence is correlated, with any shells just under it, and the rest is frozen. It isn't extrapolated to a complete basis.", "thermal_terms": "An ideal gas at 1 bar, of rigid rotors with PBE0-D3(BJ)'s unscaled harmonic vibrations. The entropy of modes under about 100 cm⁻¹ is damped by Grimme's formula. Only one conformer counts, so entropies and free energies of floppy molecules are rough. All the methods share these terms, and the spin–orbit shift.", "charges_and_bond_orders": "Intrinsic charges and spin populations come from the DFT code's own form of intrinsic atomic orbitals, and bond orders are Wiberg–Mayer indices in similar orbitals.", "spin_orbit_coupling": "Only degenerate radicals' first-order lowering is counted, from their PBE0 orbitals, or for a free atom from the DFT code's built-in PBE atom."}, "check_against_measurements": "This kind of step is unchecked, as the check had no such case. On 16 measured enthalpies of reductive elimination (of H2, CH4, SiH4 or a halogen, mostly from groups 13 and 14), ωB97M-V is off by a mean of 11 kJ/mol (3.7%), and passes the marks that were set beforehand.", "check_of_the_search": "Of 139 random reactions that were searched again, with 2.5 times the effort and other random starts, 0 of 263 species and 2 of 32 saddles came out over 4 kJ/mol lower. The largest fall in a barrier was 41 kJ/mol (13%). The reaction enthalpies moved by a mean of 0.1 kJ/mol (0.04%). That leaves out 1 whose repeat hadn't ended.", "products_less_reactants": {"enthalpy_at_298_K_kJ_per_mol": {"ωB97M-V": 136.3, "PBE0-D3(BJ)": 153.5, "r²SCAN-D4": 148.7, "ωB97M(2)": 143.5, "CCSD(T)": 143.9}, "agreement": "The 5 values agree on its sign. They span 17 kJ/mol, or 13% of ωB97M-V's.", "its_parts_kJ_per_mol": {"ωB97M-V electronic energy": 152.1, "spin–orbit shift": 0.0, "PBE0-D3(BJ) zero-point energy": -15.7, "heating to 298 K": -0.1}, "PBE0-D3(BJ)_entropy_at_298_K_J_per_mol_K": 161, "ωB97M-V_Gibbs_energy_at_1_bar_kJ_per_mol": {"298 K": 88, "500 K": 54, "700 K": 20}, "D3(BJ)_dispersion's_part_of_PBE0's_value_kJ_per_mol": 17.9}, "barrier": {"path": "One step, in the reactant's spin, in which a hydrogen moves from the ligand's β carbon to the centre, through a four-membered ring. No other mechanism was searched, and one may be faster.", "search": "It's the lowest found in 16 tries with the learned potential OrbMol-v2, refined in PBE0-D3(BJ). Only the potential's own saddle, which lies close by, was followed downhill to both sides.", "check_against_measurements": "This reaction counts as unchecked, as the check had too few cases like it. A check on 9 measured activation energies (of β-hydride elimination from alkyls of B, Al and Ga, and of the decay of SiH4, Si2H6 and GeH4) missed its marks, as only 5 gave a saddle in PBE0. With ωB97M-V added for such saddles, 9 of the same cases give one, and ωB97M-V is off by a mean of 10 kJ/mol (6.3%), and most on Si2H6, whose saddle lies under its products. Its changes between like molecules are 83% off, and too few are clear for a verdict.", "notes": ["In enthalpy the saddle lies below the separate products, so parting those takes more than this barrier."], "from_the_separate_reactants_to_the_saddle_without_tunnelling": {"enthalpy_at_298_K_kJ_per_mol": {"ωB97M-V": 133.9, "PBE0-D3(BJ)": 136.3, "r²SCAN-D4": 133.8, "ωB97M(2)": 135.6, "CCSD(T)": 135.4}, "agreement": "The 5 values agree on its sign. They span 3 kJ/mol, or 2% of ωB97M-V's.", "its_parts_kJ_per_mol": {"ωB97M-V electronic energy": 145.2, "spin–orbit shift": 0.0, "PBE0-D3(BJ) zero-point energy": -9.0, "heating to 298 K": -2.3}, "PBE0-D3(BJ)_entropy_at_298_K_J_per_mol_K": -12, "ωB97M-V_Gibbs_energy_at_1_bar_kJ_per_mol": {"298 K": 137, "500 K": 139, "700 K": 141}, "D3(BJ)_dispersion's_part_of_PBE0's_value_kJ_per_mol": 0.2}, "saddle_in_PBE0-D3(BJ)": {"imaginary_wavenumber_cm⁻¹": 216, "breaking": [{"bond": "C–H", "length_Å": 1.804, "order": 0.21}, {"bond": "Ti–C", "length_Å": 2.528, "order": 0.3}], "forming": [{"bond": "Ti–H", "length_Å": 1.668, "order": 0.66}], "moving_hydrogen's_intrinsic_charge_e": -0.12, "centre's_intrinsic_charge_e": 1.15, "atoms_Å": "Ti 0.000 0.000 0.000; C 1.045 -1.054 -2.006; C 0.241 -2.026 -1.492; C 0.761 -3.272 -0.858; H 2.123 -1.168 -2.010; H 1.413 0.275 -0.842; H 0.647 -0.310 -2.687; H -0.818 -1.989 -1.726; H 0.125 -3.616 -0.045; H 0.791 -4.066 -1.611; H 1.772 -3.140 -0.471; Cl -0.003 -1.405 1.694; Cl -1.905 0.448 -1.024; Cl 0.594 1.920 0.896"}}, "rates": {"method": "Transition-state theory for this one path, with no tunnelling or recrossing. It's capped where the step or its reverse would outrun the collisions of hard spheres 5 Å across. It's the forward rate alone, in the high-pressure limit, so a small molecule at a reactor's pressure can be far slower, and a surface far faster. The rates aren't checked against measurements, and an error of 10 kJ/mol changes one 8-fold at 300 °C. The methods share their entropies, whose error can be tenfold too, and isn't in the spread.", "200 °C": {"log10_of_the_rate_per_s": {"ωB97M-V": -2.4, "PBE0-D3(BJ)": -2.6, "r²SCAN-D4": -2.3, "ωB97M(2)": -2.5, "CCSD(T)": -2.5}, "spread_across_methods_in_powers_of_ten": 0.3, "in_ωB97M-V": {"set_by": "the saddle", "ΔH_kJ_per_mol": 133, "log10_of_the_prefactor_of_exp(−ΔH/RT)_per_s": 12.3}}, "300 °C": {"log10_of_the_rate_per_s": {"ωB97M-V": 0.3, "PBE0-D3(BJ)": 0.1, "r²SCAN-D4": 0.3, "ωB97M(2)": 0.2, "CCSD(T)": 0.2}, "spread_across_methods_in_powers_of_ten": 0.2, "in_ωB97M-V": {"set_by": "the saddle", "ΔH_kJ_per_mol": 133, "log10_of_the_prefactor_of_exp(−ΔH/RT)_per_s": 12.4}}, "400 °C": {"log10_of_the_rate_per_s": {"ωB97M-V": 2.2, "PBE0-D3(BJ)": 2.0, "r²SCAN-D4": 2.2, "ωB97M(2)": 2.1, "CCSD(T)": 2.1}, "spread_across_methods_in_powers_of_ten": 0.2, "in_ωB97M-V": {"set_by": "the saddle", "ΔH_kJ_per_mol": 132, "log10_of_the_prefactor_of_exp(−ΔH/RT)_per_s": 12.5}}}, "species": [{"species": "Ti(iPr)Cl3", "name": "trichloro(isopropyl)titanium", "formula": "C3H7Cl3Ti", "spin": "singlet", "starts_relaxed": {"by the learned potential": 16, "by DFT, until clearly higher": 1}, "in_PBE0-D3(BJ)": {"bonds_to_the_centre": [{"ligand": "iPr", "count": 1, "distances_Å": {"Ti–C": 2.029}, "bond_order": 0.9, "relaxed_force_constant_N_per_m": 196, "ligand's_intrinsic_charge_e": -0.15}, {"ligand": "Cl", "count": 3, "distances_Å": {"Ti–Cl": 2.188}, "bond_order": 1.0, "relaxed_force_constant_N_per_m": 238, "ligand's_intrinsic_charge_e": -0.36}], "angles_degrees": {"C–Ti–Cl": [104, 105], "Cl–Ti–Cl": [113, 114]}, "centre's_charge_e": {"intrinsic": 1.23, "Bader": 1.98}, "dipole_moment_D": 2.52, "highest_filled_level_eV": -7.83, "orbital_gap_eV": 4.96, "zero_point_energy_kJ_per_mol": 252.7, "entropy_at_298_K_J_per_mol_K": 439, "strongest_harmonic_infrared_bands_[cm⁻¹,km/mol]": [[385, 31], [499, 239], [511, 91], [1492, 21], [3025, 56]], "atoms_Å": "Ti 0.000 0.000 0.000; C 1.554 -0.562 -2.432; C 0.771 -1.296 -1.357; C 1.566 -2.393 -0.670; H 1.889 -1.272 -3.196; H 2.447 -0.089 -2.017; H 0.963 0.206 -2.931; H -0.169 -1.698 -1.768; H 0.987 -2.919 0.090; H 1.891 -3.134 -1.410; H 2.465 -1.992 -0.198; Cl -1.209 -1.232 1.346; Cl -1.206 1.403 -1.168; Cl 1.752 0.903 0.946"}}, {"species": "TiHCl3", "name": "trichlorohydridotitanium", "formula": "HCl3Ti", "spin": "singlet", "starts_relaxed": {"by the learned potential": 16, "by DFT, until clearly higher": 3}, "in_PBE0-D3(BJ)": {"bonds_to_the_centre": [{"ligand": "H", "count": 1, "distances_Å": {"Ti–H": 1.659}, "bond_order": 0.88, "relaxed_force_constant_N_per_m": 193, "ligand's_intrinsic_charge_e": -0.21}, {"ligand": "Cl", "count": 3, "distances_Å": {"Ti–Cl": 2.163}, "bond_order": 1.07, "relaxed_force_constant_N_per_m": 265, "ligand's_intrinsic_charge_e": -0.32}], "angles_degrees": {"Cl–Ti–Cl": [115, 116], "Cl–Ti–H": [103]}, "centre's_charge_e": {"intrinsic": 1.16, "Bader": 1.99}, "dipole_moment_D": 0.17, "highest_filled_level_eV": -9.65, "orbital_gap_eV": 6.21, "zero_point_energy_kJ_per_mol": 27.7, "entropy_at_298_K_J_per_mol_K": 336, "strongest_harmonic_infrared_bands_[cm⁻¹,km/mol]": [[114, 4], [404, 9], [452, 59], [573, 292], [1842, 123]], "atoms_Å": "Ti 0.000 0.000 0.000; H 0.394 -1.609 0.091; Cl 0.156 0.405 -2.119; Cl 1.512 0.925 1.239; Cl -2.007 0.037 0.805"}}, {"species": "propene", "name": "propene", "formula": "C3H6", "smiles": "C=CC", "spin": "singlet"}], "run_times": ["search over shapes, conformers and spins, with the learned potential OrbMol-v2, 3 runs (5 to 14 atoms): 18 to 30 s each on 4 vCPUs (AMD EPYC).", "PBE0-D3(BJ) relaxations and vibrations, in the DFT code (14 atoms): 168 s on 8 vCPUs (AMD EPYC).", "single points in four functionals, with PBE0's charges and bond orders, in the DFT code, 2 runs (14 atoms): 220 to 235 s each on 8 vCPUs (AMD EPYC).", "PBE0-D3(BJ) relaxations and vibrations, in the DFT code, 2 runs (5 to 9 atoms): 12 to 128 s each on 4 vCPUs (AMD EPYC).", "single points in four functionals, with PBE0's charges and bond orders, in the DFT code, 2 runs (5 to 9 atoms): 27 to 40 s each on 4 vCPUs (AMD EPYC).", "CCSD(T) in a triple-zeta basis, and MP2 in a quadruple-zeta one, in the DFT code, 2 runs (14 atoms): 329 to 401 s each on 16 vCPUs (AMD EPYC).", "CCSD(T) in a triple-zeta basis, and MP2 in a quadruple-zeta one, in the DFT code, 2 runs (5 to 9 atoms): 7 to 16 s each on 8 vCPUs (AMD EPYC).", "search for the saddle point, with the learned potential OrbMol-v2 (14 atoms): 242 s on 4 vCPUs (AMD EPYC).", "PBE0-D3(BJ) saddle search and vibrations, in the DFT code (14 atoms): 187 s on 8 vCPUs (AMD EPYC)."]}